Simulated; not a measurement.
{"formula": "SiC", "crystal": "3C-SiC", "space_group": "F-43m", "property": "how much a point defect lowers the lattice thermal conductivity", "of": {"defect": "Al on C's site", "site": "4c (0.25, 0.25, 0.25)", "charge": 0, "unpaired_electrons": 1, "masses_amu": {"Al": 27.0, "C": 12.0}, "1e20_per_cm3_as_percent_of_the_atoms": 0.1}, "method": {"programs": "VASP 6.6.1, with our own scripts for the relaxations and force constants", "steps": ["The defect's spin and starting structure were taken from a separate search of ours in VASP, among several structures. By that search's energies in r²SCAN, set against HSE06's band edges, this is its stable charge for Fermi levels from 1.49 to 1.96 eV above the valence-band top, in a gap of 2.23 eV.", "The aim was to relax it in r²SCAN in supercells of 64 and 216 sites, and in HSE06 and PBEsol in 64, and to take its force constants from moving the nearby atoms by ±0.02 Å, for its scattering of phonons. The runs have a cutoff of 420 eV and one k-point, away from Γ, but for r²SCAN's relaxation in the small supercell, which has 4 symmetric ones."], "sites_in_the_supercells": {"small": 64, "large": 216}}, "no_result": "Relaxed in r²SCAN, in the small supercell with 4 symmetric k-points, its highest filled level reaches the lowest empty one of that spin. Its vibrations would then mix those levels, which force constants don't describe.", "structure": {"host": {"cell_in_Å": {"r²SCAN": {"a": 4.354}, "HSE06": {"a": 4.344}, "PBEsol": {"a": 4.358}}, "sites_in_r²SCAN": [["Si", "4a", 0.0, 0.0, 0.0], ["C", "4c", 0.25, 0.25, 0.25]], "starting_structure": "a measured one from the Crystallography Open Database"}}, "run_times": ["r²SCAN relaxation in VASP, 2 runs (64 atoms): 704 to 790 s each on 32 vCPUs (AMD EPYC, Intel Xeon).", "r²SCAN relaxation in VASP (64 atoms): 60 s on 16 vCPUs (AMD EPYC).", "r²SCAN force constants in VASP, 2 runs (64 atoms): 1,320 to 1,692 s each on 16 vCPUs (AMD EPYC).", "the change in the force constants, and the supercell's stability: 1 s on 4 vCPUs (AMD EPYC)."]}